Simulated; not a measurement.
{"material": "amorphous Ge₃₃S₄₇Se₂₀", "family": "selector and phase-change alloys", "design": {"base": "S", "second": "Se", "second_percent": 20, "third": "Ge", "third_percent": 33, "fourth": null, "fourth_percent": 0}, "nominal_atomic_percent": {"Ge": 33.0, "S": 47.0, "Se": 20.0}, "method": "A learned potential (a NEP) cooled 6 melts of about 100 atoms (starting temperature 1200 K) at 0.7 K/ps, under 0.3 GPa, and another, PET-MAD, annealed them. r²SCAN+rVV10 then relaxed each glass's atoms and volume at 0 K. The melts were cooled under a load, which was chosen to bring six trial glasses near their measured densities. So fast a quench leaves more disorder than a real glass has, and the composition may really crystallise or unmix. VASP then calculated the cells in r²SCAN+rVV10 at one k-point, without spin. A cell counts as relaxed if no force is over 0.15 eV/Å. A learned potential proposes how the ions follow a strain or a field, and directions in which it slides are pinned. That can leave one cell's modulus a fifth too high. The moduli are Voigt's averages, an upper bound. Neighbours are counted within 0.4 Å of the sum of their covalent radii but not across four-membered rings, and their means are over the atoms. The mean bond length averages each kind of bond's median. The formation energy is from the elements' crystals and molecules, whose runs had their own cutoff and k-meshes, with no correction. The electrons' responses are plain r²SCAN's. The spectrum is of independent electrons on a finer mesh, with the empty bands raised by HSE06's shift. Tauc's line is fitted where α is 100,000 to 400,000 per cm. The index is at 1550 nm, from that spectrum alone. The index leaves out the defects' absorption, below the Tauc gap or under 0.25 eV in r²SCAN. A nearly gapless cell's index can be a fifth from the others'.", "check_against_measurements": {"summary": "Against measurements on chalcogenide films and glasses, this method's mean error, and its root-mean-square error in a change, were: density 3% low and 4% (32 cases, and 1 with no value); Young's modulus 14% low and 20% (32 cases); index 7% high and 11% (18 cases); dielectric constant κ 4% high and 24% (8 cases, and 2 with no value); Tauc gap 22% low and 29% (27 cases). Over amorphous materials of all sorts, they were 1% high and 2% for 50 bond lengths, and 1% high and 13% for 53 coordination numbers. Between like materials the Tauc gap did no better than predicting no change. There were too few cases to judge dielectric constant κ. No formation energy or thermal conductivity was compared.", "properties": {"density": {"bar": "met", "least_change_taken_as_resolved": "10%"}, "Young's modulus": {"bar": "missed, with an error in a change of 20%, against a bar of 13% and 44% for predicting no change", "least_change_taken_as_resolved": "22%"}, "refractive index": {"bar": "missed, with an error in a change of 11%, against a bar of 3.5% and 22% for predicting no change", "least_change_taken_as_resolved": "13%"}, "mean bond length": {"bar": "missed, with an error in a change of 2.7% among films, against a bar of 2% and 22% for predicting no change", "least_change_taken_as_resolved": "4%"}, "mean coordination number": {"bar": "missed, with an error in a change of 13% (15% among films), against a bar of 10% and 69% for predicting no change", "least_change_taken_as_resolved": "17%"}}, "failed": {"Tauc gap, between like materials": "an error in a change of 29%, against a bar of 9% and 24% for predicting no change"}}, "remarks": ["Tauc's line is fitted to the cells' mean r²SCAN spectrum of independent electrons, raised by that much, where α is 100,000 to 400,000 cm⁻¹."], "density_g_per_cm3": {"mean": 3.101, "standard_error": 0.035, "cells": 6}, "youngs_modulus_gpa": {"mean": 12.581, "standard_error": 0.691, "cells": 5}, "refractive_index": {"mean": 2.133, "standard_error": 0.018, "cells": 4}, "static_dielectric_constant": {"mean": 6.338, "standard_error": 0.143, "cells": 4}, "tauc_gap_ev": {"mean": 2.09, "standard_error": 0.035, "cells": 4}, "mean_coordination": {"mean": 2.65, "standard_error": 0.01, "cells": 6}, "mean_bond_length_angstrom": {"mean": 2.277, "standard_error": 0.001, "cells": 6}, "formation_energy_ev_per_atom": {"mean": -0.249, "standard_error": 0.005, "cells": 6}, "reuss_lower_bound_on_youngs_modulus_gpa": 8.587, "neighbours": {"Ge": {"S": {"number": 2.773, "median_distance_angstrom": 2.24}, "Se": {"number": 1.136, "median_distance_angstrom": 2.372}}, "S": {"Ge": {"number": 1.947, "median_distance_angstrom": 2.24}, "S": {"number": 0.035, "median_distance_angstrom": 2.05}, "Se": {"number": 0.039, "median_distance_angstrom": 2.209}}, "Se": {"Ge": {"number": 1.875, "median_distance_angstrom": 2.372}, "S": {"number": 0.092, "median_distance_angstrom": 2.209}, "Se": {"number": 0.067, "median_distance_angstrom": 2.353}}}, "spectrum": {"note": "Near and below the gap it includes the defect states that so fast a quench leaves.", "photon_energy_ev": [1.1, 1.6, 2.1, 2.6, 3.1, 3.6, 4.1, 4.6, 5.1], "epsilon_2": [0.0, 0.002, 0.117, 0.361, 1.04, 2.201, 3.162, 3.729, 4.045]}, "notes_on_the_results": {"remarks": ["Cell 6 gave no elastic constants.", "HSE06's highest filled and lowest empty levels at Γ, which may be a defect's, lie 1.84, 1.84, 1.66, 1.48 eV apart in the cells. It puts the six levels on each side of the gap 0.66 eV further apart, on average, than r²SCAN does.", "The cells' own indices are 2.086, 2.165, 2.154, 2.128, and those cells' mean density is 3.061 g/cm³."]}, "run_times": ["melt and quench on a learned NEP in LAMMPS, and an anneal on PET-MAD-S 1.6, 6 runs (100 atoms): 1,254 to 1,396 s each on 4 vCPUs (AMD EPYC).", "r²SCAN+rVV10 relaxation in VASP, 6 runs (100 atoms): 545 to 1,979 s each on 16 vCPUs (AMD EPYC, Intel Xeon).", "r²SCAN response to a field in VASP, 4 runs (100 atoms): 1,641 to 2,560 s each on 16 vCPUs (AMD EPYC, Intel Xeon).", "r²SCAN+rVV10 force constants in VASP, 4 runs (100 atoms): 718 to 1,006 s each on 16 vCPUs (AMD EPYC, Intel Xeon).", "r²SCAN+rVV10 elastic constants in VASP, 6 runs (100 atoms): 768 to 2,239 s each on 16 vCPUs (AMD EPYC, Intel Xeon).", "HSE06 levels in VASP, 4 runs (100 atoms): 157 to 212 s each on 16 vCPUs (AMD EPYC, Intel Xeon).", "r²SCAN optical spectrum in VASP, 4 runs (100 atoms): 443 to 1,132 s each on 16 vCPUs (AMD EPYC, Intel Xeon)."]}